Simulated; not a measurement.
{"formula": "Ca2Al2O5", "space_group": "Ima2", "property": "surface energy and band edges", "of": {"face": "(1 0 1)", "terminations": ["Al, with CaO2 at 0.62 Å beneath it as cut", "Ca, with O at 0.27 Å beneath it as cut"]}, "method": {"name": "r²SCAN on a slab", "program": "dft"}, "notes": ["The cut breaks 19.4 Ca–O (2.41 to 2.77 Å) and 9.7 Al–O (1.79 to 2.05 Å) bonds per nm², for the two new faces together.", "The slab's two sides differ, so its energy and stress are their means, and any pair of numbers is in the order of the terminations.", "The slab is bare and stoichiometric. A learned potential (PET-OMat) chose its cut.", "The remaining notes are on the crystal's structure and ground state.", "The measured crystal that matches it was made under high pressure, and may be only metastable at normal pressure.", "The gap in r²SCAN is typically 20 to 30% too narrow, by our tests."], "caution": "Some of these results are doubtful; see the notes after them.", "structure": {"cell": {"a": 14.376, "b": 5.403, "c": 5.227}, "sites": [["Ca", "8c", 0.1073, 0.0245, 0], ["Al", "4a", 0, 0, 0.4937], ["Al", "4b", 0.25, 0.5745, 0.043], ["O", "4b", 0.25, 0.6364, 0.3795], ["O", "8c", 0.0103, 0.7477, 0.2448], ["O", "8c", 0.1412, 0.0561, 0.4794]], "relaxed_in": "r²SCAN", "starting_structure": "a measured one from the Crystallography Open Database", "slab": {"atoms": 90, "thickness_A": 24.6, "surface_cell": {"a": 5.4, "b": 8.11, "gamma": 109.5}}}, "values": {"mean_surface_energy_J_per_m2": null, "ionisation_energy_eV": null, "electron_affinity_eV": null}, "ground_state": {"method": "r²SCAN", "program": "dft", "energy_above_hull_meV_per_atom": 0, "magnetic_order": "none"}, "notes_on_the_results": {"notes": ["As cut, the slab has an electric field inside, from a polar cut or from charge that passes between its sides, and it wasn't relaxed. Another termination of this face needn't have one. Such a field tilts a slab's levels, and makes its energy depend on its thickness. So its figures are unreliable, and none is given as a value."], "on_the_method": {"known_error": "None applies, since it gives no value."}}, "run_times": {"this_property": ["The learned potential PET-OMat, first guess at the structure, which DFT may not use (18 atoms): 7 s on 4 vCPUs (Intel Xeon).", "The learned potential PET-OMat, screening and relaxations of candidate slabs, 5 runs (at most 128 atoms): from 2.1 min (1 face) to 7.6 min (12 faces) on 16 vCPUs, summing to 20 min.", "r²SCAN single point, 17 runs: from 24 s (18 atoms, 1,100 k-points) to 12 min (90 atoms, 55 k-points, cell with vacuum) on 16 vCPUs, summing to 47 min.", "r²SCAN single point, 5 runs: from 9 s (18 atoms, 56 k-points) to 45 s (36 atoms, 30 k-points) on 4 vCPUs, summing to 1.8 min.", "r²SCAN single point (144 atoms, 42 k-points, cell with vacuum): 9.7 min on 32 vCPUs (AMD EPYC).", "r²SCAN relaxation in a fixed cell, 2 runs (4 k-points, cell with vacuum): 2.6 min (108 atoms, 5 steps) and 6.4 min (144 atoms, 7 steps) on 16 vCPUs (AMD EPYC).", "r²SCAN single point with band energies (144 atoms, 6 k-points, bands at 17 k-points, cell with vacuum): 9.4 min on 16 vCPUs (AMD EPYC).", "r²SCAN single point with band energies (18 atoms, 32 k-points, bands at 1 k-point): 14 s on 4 vCPUs (Intel Xeon).", "HSE06 single point with band energies (18 atoms, 32 k-points, bands at 1 k-point): 41 s on 16 vCPUs (Intel Xeon).", "HSE06 single point (108 atoms, 4 k-points, cell with vacuum): 26 min on 32 vCPUs (AMD EPYC).", "Together these used 42 vCPU-hours.", "These runs were for 5 cuts of its faces together."]}}